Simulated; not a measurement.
{"formula": "Zr5CoZn4", "space_group": "P4/mmm", "property": "magnetic ground state among collinear orders", "method": {"name": "r²SCAN", "program": "dft", "known_error": "On metals of V to Ni other than oxides and halides in our tests, it told rightly whether a magnet has a net moment or is an antiferromagnet in 82 of 96, made strong magnets' net moments 14% too large on average, and gave moments to 13 of 22 that have no magnetic order. Its competing phases and elements may have used any of our builds. Put on one zero, their energies agreed within 0.13 meV per atom in nine of ten, but about one magnetic run in fifty ended in another state."}, "notes": ["The moments are spins alone, and a site's is that within a sphere whose radius is about 0.4 of its atom's shortest bond.", "A label such as Zr2 counts that element's sites, in the structure's order.", "The polarisation is averaged over about 0.1 eV.", "Moments that are too large can reverse the polarisation's sign, as they do in iron.", "r²SCAN puts the magnetic metals Cr, Fe and Co too low in energy beside many of their compounds, so one that has been made can seem unstable, most of all where that element is among its competing phases.", "In our tests r²SCAN made most magnetic metals' net moments too large, a few by over half. A weak moment can be several times too large, and even a large one may not be real."], "caution": "Some of these results are doubtful; see the notes after them.", "values": {"magnetic_order": "ferromagnetic", "kind_of_order_is_decided_in_this_method": false, "net_moment_μB_per_formula_unit": 1.45, "magnetisation_T": 0.094, "site_moments_μB": {"Zr2": -0.04, "Zr3": 0.04, "Co": 1.65}, "spin_polarisation_at_fermi_level_percent": 25, "list_of_orders": [{"order": "spins opposed in none of the Co–Co pairs at 3.29 Å and all at 16.64 Å", "energy_meV_per_magnetic_atom": -1.5}, {"order": "spins opposed in none of the Co–Co pairs at 3.29 Å and half at 16.64 Å", "energy_meV_per_magnetic_atom": 0.0}, {"order": "parallel spins", "energy_meV_per_magnetic_atom": 0}, {"order": "spins opposed in half of the Co–Co pairs at 3.29 Å and half at 16.64 Å", "energy_meV_per_magnetic_atom": 13.4}, {"order": "spins opposed in all of the Co–Co pairs at 3.29 Å and all at 16.64 Å", "energy_meV_per_magnetic_atom": 24}]}, "structure": {"cell": {"a": 3.289, "c": 16.639}, "sites": [["Zr", "1a", 0, 0, 0], ["Zr", "2g", 0, 0, 0.2027], ["Zr", "2g", 0, 0, 0.4056], ["Co", "1d", 0.5, 0.5, 0.5], ["Zn", "2h", 0.5, 0.5, 0.1012], ["Zn", "2h", 0.5, 0.5, 0.3044]], "relaxed_in": "r²SCAN", "starting_structure": "a calculated one from the Alexandria database"}, "ground_state": {"method": "r²SCAN", "program": "dft", "energy_above_hull_meV_per_atom": 10}, "notes_on_the_results": {"notes": ["By their coarse meshes of k-points, the list's energies can be several meV off.", "The magnetic order is undecided, since the lowest states are too close to rank with confidence. One of them has opposed spins and no net moment, and the values are for another.", "This is the lowest state found from ten collinear starts. The list's distances and energies, per Co, are from rougher runs with fewer k-points, on the structure relaxed from parallel spins. With the full k-points, and relaxed only where that promised a gain, the best other state lies 0.5 meV per Co higher. The list leaves out further states, from +16.4 up."]}}